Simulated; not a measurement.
{"formula": "Ba3MgRu2O9", "space_group": "P6_3/mmc", "property": "lattice thermal conductivity", "of": {"temperature_K": 600}, "method": {"name": "the phonons' Boltzmann equation with three-phonon, four-phonon and isotope scattering but none by spins, and wave-like tunnelling between branches, on forces from r²SCAN", "program": "The DFT code, phono3py 4.13 and FourPhonon 1.3, with our own scripts for the force constants", "known_error": "In our test of r²SCAN near 300 K on 7 crystals with such strongly damped phonons, it was typically a factor of 1.4 from the measured value, and mostly too low. None of those was a metal or a magnet, or held hydrogen."}, "notes": ["The crystal is taken as perfectly ordered, and any mixing of its elements on one kind of site, as in a solid solution, would usually lower the conductivity, and greatly if their masses differ widely.", "The conductivity is a mean over directions, for the perfect lattice as it is at 0 K, whether or not that survives to this temperature.", "The force constants were fitted to the forces in 44 randomly displaced supercells, with Born charges found by perturbation theory with PBEsol+U, on the crystal as relaxed in that, with a U of 3.5 eV on Ru.", "The forces are those of the antiferromagnetic state that was calculated, at 0 K. Heat that the spins carry is left out, and so is their scattering of phonons. That scattering would lower the lattice's part, above all where the spins are disordered. In our test at 300 K, MnF₂, MnO and MnTe, and NiO and Fe₂O₃ with a U, came out at 0.7 to 1.4 times their measured conductivities, but Cr₂O₃ at 3.4 times.", "The strongest bonds set the cubic forces' share, which says little of a loosely held atom.", "The carriers' medians are weighted by the heat that each mode carries, and that of the free path needn't be the product of the other two. These medians follow whichever modes still carry the heat, so more scattering can raise them.", "Branches are counted from the lowest at each wavevector.", "The phonons' mesh has 147 wavevectors, and a listed mode's share of the heat is that of all its equivalent wavevectors together. The modes nearest Γ also stand for the longer waves that the mesh misses, so their shares, and those of the lowest frequencies, depend on the mesh.", "Tunnelling between branches is in the conductivity, and is left out of the shares of the heat and of the medians.", "The grains' walls are taken to scatter every phonon. The values by axis within one grain have the bulk crystal's tunnelling.", "An element's sites are numbered in the order in which the structure lists them.", "The heat capacity and the diffusivity too are the vibrations' alone.", "Wavevectors q are in the reciprocal axes of the conventional cell.", "The remaining notes are on the crystal's structure and ground state.", "r²SCAN can choose the wrong magnetic order, or give one to a crystal that really has none."], "caution": "Some of these results are doubtful; see the notes after them.", "structure": {"cell": {"a": 5.773, "c": 14.167}, "sites": [["Ba", "2b", 0, 0, 0.25], ["Ba", "4f", "1/3", "2/3", 0.0905], ["Mg", "2a", 0, 0, 0], ["Ru", "4f", "1/3", "2/3", 0.6536], ["O", "6h", 0.5165, 0.033, 0.25], ["O", "12k", 0.1717, 0.3434, 0.5833]], "relaxed_in": "r²SCAN", "starting_structure": "a calculated one from the Materials Project"}, "values": {"conductivity_W_per_m_K": 2.1, "conductivity_by_axis_W_per_m_K": {"a": 2.0, "b": 2.0, "c": 2.2}, "isotopically_pure_conductivity_W_per_m_K": 2.1, "conductivity_in_100_nm_grains_W_per_m_K": 1.8, "conductivity_by_axis_within_one_100_nm_grain_W_per_m_K": {"a": 1.8, "b": 1.8, "c": 1.9}, "frequency_below_which_heat_is_carried_in_100_nm_grains_cm-1": {"50%": 65, "90%": 268}, "percent_of_heat_by_the_lowest_three_branches_in_100_nm_grains": 49, "lattice_thermal_diffusivity_mm2_per_s": 0.73, "isochoric_heat_capacity_MJ_per_m3_K": 2.86, "heat_carriers": {"median_free_path_nm": 12, "median_speed_km_per_s": 2.6, "median_lifetime_ps": 4.0, "percent_of_heat_capacity_that_carries_half_the_heat": 0.77}, "frequency_below_which_heat_is_carried_cm-1": {"50%": 56, "90%": 238}, "percent_of_heat_by_frequency_cm-1": {"0 to 50": 31, "50 to 100": 43, "100 to 150": 9, "150 to 200": 5, "200 to 250": 3, "250 to 300": 2, "300 to 350": 2, "350 to 400": 1, "over 400": 5}, "percent_of_heat_by_branch": {"1": 17, "2": 20, "3": 15, "4": 4, "5": 10, "6": 1, "7 to 90": 32}, "modes_that_carry_the_most_heat": [{"branch": 3, "at": "q = (1/7, 0, 0)", "equivalent_wavevectors": 6, "frequency_cm-1": 54, "speed_km_per_s": 5.3, "lifetime_ps": 8.0, "percent_of_heat": 10.9}, {"branch": 2, "at": "q = (1/7, 0, 1/3)", "equivalent_wavevectors": 12, "frequency_cm-1": 40, "speed_km_per_s": 3.0, "lifetime_ps": 9.8, "percent_of_heat": 7.3}, {"branch": 2, "at": "q = (1/7, 0, 0)", "equivalent_wavevectors": 6, "frequency_cm-1": 31, "speed_km_per_s": 3.1, "lifetime_ps": 11, "percent_of_heat": 5.2}, {"branch": 1, "at": "q = (1/7, 0, 1/3)", "equivalent_wavevectors": 12, "frequency_cm-1": 38, "speed_km_per_s": 2.9, "lifetime_ps": 7.3, "percent_of_heat": 5.2}, {"branch": 5, "at": "q = (0, 0, 1/3)", "equivalent_wavevectors": 2, "frequency_cm-1": 45, "speed_km_per_s": 5.4, "lifetime_ps": 12, "percent_of_heat": 5.2}, {"branch": 5, "at": "q = (1/7, 0, 1/3)", "equivalent_wavevectors": 12, "frequency_cm-1": 65, "speed_km_per_s": 4.7, "lifetime_ps": 2.6, "percent_of_heat": 4.7}, {"branch": 1, "at": "q = (1/7, 0, 0)", "equivalent_wavevectors": 6, "frequency_cm-1": 26, "speed_km_per_s": 2.6, "lifetime_ps": 9.7, "percent_of_heat": 3.4}, {"branch": 1, "at": "q = (1/7, 1/7, 1/3)", "equivalent_wavevectors": 12, "frequency_cm-1": 53, "speed_km_per_s": 2.5, "lifetime_ps": 4.9, "percent_of_heat": 2.1}], "heat_capacity_weighted_anharmonic_linewidth_percent_of_frequency": 4.1, "cubic_forces_at_classical_thermal_displacements_percent_of_harmonic": 23, "four_phonon_percent_of_heat_carrying_phonons_scattering": 14, "tunnelling_percent_of_conductivity": 22}, "ground_state": {"method": "r²SCAN", "program": "dft", "energy_above_hull_meV_per_atom": 0, "magnetic_order": "antiferromagnetic"}, "notes_on_the_results": {"notes": ["The conductivity would be 16% higher without four-phonon scattering, and 1% lower in the relaxation-time approximation.", "Our own correction for the longest sound waves, which phono3py's mesh samples poorly, gives 14% of the conductivity.", "Tunnelling isn't calculated again for the mean values without four-phonon scattering, with one isotope of each element and in grains, but is held at 0.47 W/(m K).", "By the fitted force constants, the lowest optical mode at Γ is 62 cm⁻¹, moving the atoms mostly perpendicular to c, with 59% of its kinetic energy on Ba (59% on Ba2), 20% on O (18% on O2) and 17% on Ru; and the lowest mode of the waves that double the cell, at A, is 33 cm⁻¹, moving the atoms mostly perpendicular to c, with 55% of its kinetic energy on Ba (38% on Ba2 and 17% on Ba1), 23% on Ru and 18% on O (13% on O2). Under 40 cm⁻¹ the fit can be off by tens of cm⁻¹, and can hide a weak instability.", "At 600 K its phonons are strongly damped. Heat then also shifts their frequencies, which is left out, and can change the value by a third or more.", "A separate calculation of its harmonic spectrum, by frozen waves, found no imaginary mode at its own wavevectors.", "The remaining notes are on the crystal's structure and ground state.", "Against the structure on which the magnetic orders were first compared, the lowest one's relaxation strains the crystal by up to 1.8% and shifts atoms by up to 0.11 Å.", "Without a U, the gap in r²SCAN of a compound with moments on an open d shell can be several times too narrow.", "The ground state leaves out spin–orbit coupling, which is strong on Ru, and can change or remove the moments, and with them the order and any gap."]}, "run_times": {"this_property": ["Drawing of randomly displaced supercells: 2 s on 4 vCPUs (Intel Xeon).", "r²SCAN single point, 48 runs (spin-polarised): from 30 s (120 atoms, 3 k-points) to 3.2 min (150 atoms, 6 k-points) on 16 vCPUs, summing to 67 min.", "PBEsol+U single point (30 atoms, 32 k-points, spin-polarised): 30 s on 4 vCPUs (AMD EPYC).", "PBEsol+U single point (30 atoms, 147 k-points, spin-polarised): 23 s on 16 vCPUs (AMD EPYC).", "PBEsol+U relaxation (30 atoms, 32 k-points, spin-polarised, 7 steps): 24 s on 16 vCPUs (AMD EPYC).", "PBEsol+U single point with band energies, 3 runs (30 atoms, 147 k-points, spin-polarised): from 34 s (bands at 17 k-points) to 49 s (bands at 41 k-points) on 16 vCPUs (AMD EPYC), summing to 2.1 min.", "PBEsol+U DFPT permittivity and Born charges with their ground state (30 atoms, 108 k-points, 144-point k-mesh for the field's response in a reduced basis, spin-polarised): 9.8 min on 16 vCPUs (AMD EPYC).", "phono3py and FourPhonon, phonon Boltzmann transport with three-phonon scattering and randomly sampled four-phonon processes, after a fit of force constants to given forces (30 atoms, 147 three-phonon q-points): 3.4 min on 16 vCPUs (AMD EPYC).", "Together these used 22 vCPU-hours."]}}